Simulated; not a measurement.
{"step": "chd* → cyclo[CH2CHCHCHCHCH]* + H*", "covered_by": "PhEt*, 2 in the cell, or 1.3 a nm²", "abbreviations": {"PhEt": "ethylbenzene, C8H10", "chd": "1,3-cyclohexadiene, C6H8"}, "face": "Ru(0001)", "about": "Part of a network of reactions for the thermal atomic layer deposition of Ru on itself. The slab was cut from the crystal at rev-vdW-DF2's lattice (a = 2.711, c = 4.276 Å), and is 6.4 Å thick, with its lowest 50% of atoms held. In rev-vdW-DF2's tests of this slab with Cl, CO and an adatom, a finer k-mesh than the energies' moved an energy of adsorption by up to 0.01 eV (0.5%), a wider cell (where the site was the same) by 0.01 eV (0.6%), and more held layers by 0.07 eV (3.3%), where the percentages are of those energies' mean size.", "method": "Plane-wave PAW DFT in our DFT code. rev-vdW-DF2 made the structures and vibrations, from starts that learned potentials proposed, and r²SCAN+rVV10, optB88-vdW and RPBE are single points on those structures. optB88-vdW is close kin to rev-vdW-DF2, so their agreement shows little. RPBE has no dispersion, so it binds large fragments too weakly, to the slab and to each other. A star marks what is adsorbed. Energies are electronic, with no zero-point energy unless they say so. PET-MAD ran with D3 dispersion. The slab is Ru100, with its lowest 50 atoms held, in a cell of 1.59 nm² by 25 Å, with a dipole correction. Its k-mesh is 2×2 shifted for structures and 3×3 shifted for energies, which are extrapolated from a Gaussian smearing of 0.2 eV. Each energy had a search for lower electronic states. rev-vdW-DF2's also tested for a magnet, and the other methods have spin only where it found one. In a bond or a structure the slab's atoms are marked (s) and the layer's (l), and z is from the slab's highest atom under the layer alone. Atoms count as bonded within 1.22 times the sum of their covalent radii plus 0.1 Å, and hollows of different stacking aren't told apart. Wavenumbers are with the slab held still, so by the reduced mass the stretch of a bond to one of its atoms is too low, by up to about half where that atom is much the lighter. The layer is held still too, so the stretch of a heavy atom's bond to one of its light atoms can be several times too low. The layer's copies are spectators, and whatever the equation names is added to them. Every structure has that same count, which stay whole on the slab but are arranged anew, and its energy is taken against the layer alone, as its own search arranged it, which needn't be the lowest way. What is added can squeeze the spectators into the rest of a small cell, which can cost more than on a wide face at this coverage. Only a metal atom that is added, bare or in a complex, may bond to spectators, and not if one of its ligands is their like. Any other bond to one counts as another species, and so as another step. Whether such a layer would form, or last at a process's temperature, isn't tested here. Each reactant and product is at its lowest found, in a cell of its own with the whole layer.", "the_layer_alone_in_rev-vdW-DF2": {"copies_by_their_bonds": {"C to 1 Ru (×5)": 2}}, "search": "The learned potential PET-MAD began 18 scans and 40 guesses with the bonds half made, tried tops in 64 further arrangements of the spectators, and refined the lowest. DFT tried 3 of its lowest paths, and a lower one may exist. Moves between sites, of the spectators too, are taken to be faster than the step.", "known_errors": ["Against 15 barriers of small molecules on Ru, Rh, Ir and NiAl, derived from measurements (three are those of functionals that match molecular beams, one of them RPBE), the mean absolute error was 0.41 eV (46% of the mean size) in rev-vdW-DF2, 0.50 (55%) in r²SCAN+rVV10, 0.35 (39%) in optB88-vdW and 0.16 (18%) in RPBE. On average rev-vdW-DF2 put the 7 from the gas 0.56 eV (77%) too low, the 5 splittings on the surface 0.29 eV (31%) too low and the 3 recombinations 0.28 eV (22%) too high. In rev-vdW-DF2, 29 differences between them of over 0.2 eV (0.87 on average) were 58% off, and 86% had the right sign. So rev-vdW-DF2 missed our pass mark (0.2 eV and 25%, with differences under 50% off and 85% right in sign). RPBE met it. Trends between faces are barely tested. No measured case had a halogen, a precursor or a large ligand, or was on Mo or a silicide.", "That check is of clean faces. Among spectators only two values were checked, water's binding among O on Ru and CO's barrier to burning among O on Rh (with 0.44 of a layer, against the measured 0.5), and the mean absolute error was 0.18 eV (20% of the mean size) in rev-vdW-DF2, 0.33 (37%) in r²SCAN+rVV10, 0.18 (21%) in optB88-vdW and 0.27 (30%) in RPBE. These are too few for a pass.", "A lower arrangement may exist. A fragment that is no step's reactant has seldom had such a start.", "Of 161 random states and tops on covered faces, a search twice as long from another seed found one lower by over 0.1 eV for 29 (18%), by 1.12 eV at most, and only a higher one for 25. It found one for 1 of the 2 that had none.", "In 14 random cases with no spin in the narrower cells, VASP's r²SCAN+rVV10 gave the saddles' heights over their two ends within 0.008 eV of this program's on average (1.0% of their mean size), and 0.04 eV at worst."], "outcome": "The top is a saddle that was converged on DFT's forces, with a negative curvature along its mode. DFT relaxations from its two sides gave the structures before and after it. Those could stop at 0.05 eV/Å, so either may be a shelf and no true minimum.", "top_above_the_reactants_eV": {"covered": {"rev-vdW-DF2": -0.02, "r²SCAN+rVV10": -0.01, "optB88-vdW": 0.09}, "clean": {"rev-vdW-DF2": 0.02, "r²SCAN+rVV10": 0.02, "optB88-vdW": 0.09, "RPBE": 0.1}}, "top_above_the_free_molecule_eV": {"covered": {"rev-vdW-DF2": -2.04, "r²SCAN+rVV10": -2.39, "optB88-vdW": -1.83, "RPBE": -0.11, "range": "2.28 eV, 143% of their mean size (0.56 eV without RPBE)", "signs": "agree"}, "clean": {"rev-vdW-DF2": -2.46, "r²SCAN+rVV10": -2.87, "optB88-vdW": -2.2, "RPBE": -0.62}}, "rise_of_the_top_from_the_clean_face_eV": {"rev-vdW-DF2": 0.42, "r²SCAN+rVV10": 0.48, "optB88-vdW": 0.37, "RPBE": 0.51, "range": "0.14 eV, 31% of their mean size (0.11 eV without RPBE)", "signs": "agree"}, "rates": {"about": "By transition-state theory, at kT/h over the highest in free energy of the top and the two sides, with no tunnelling, diffusion or count of equivalent paths. Where two fragments meet, a constant is per site, and is to be multiplied by both coverages. The adsorbate's atoms vibrate harmonically on a rigid slab, with imaginary modes and those under 50 cm⁻¹ raised to that, which understates the entropy of what is loosely bound. They leave out the layer's own vibrations and the entropy of its arrangements. The products apart have no energy here, so no rise to them is counted.", "°C": [200, 300, 400], "forward": {"rev-vdW-DF2_zero_point_change_to_the_top_eV": -0.12, "rev-vdW-DF2_prefactor_over_the_top_at_300_°C_per_s": "4.8e+12", "log10_rate_constant_per_s": {"rev-vdW-DF2": [13.0, 13.1, 13.1], "r²SCAN+rVV10": [13.0, 13.1, 13.1], "optB88-vdW": [13.0, 13.0, 13.0], "RPBE": [13.0, 13.1, 13.1], "range": [0.0, 0.1, 0.1], "range_without_RPBE": [0.0, 0.1, 0.1]}}, "from_the_gas": {"about": "Of an ideal gas that is trapped at every collision, and then either leaves or takes this step, on 15 sites a nm². It assumes a free way to where the path begins, which may be a ready hole in the layer, so the real chance may be orders of magnitude lower.", "collisions_per_site_and_s_at_10_Pa": [9000.0, 8200.0, 7600.0], "log10_chance_per_collision_if_the_way_in_is_free": {"rev-vdW-DF2": [0.0, 0.0, 0.0], "r²SCAN+rVV10": [0.0, 0.0, 0.0], "optB88-vdW": [0.0, 0.0, 0.0], "RPBE": [-6.0, -5.7, -5.5], "range": [6.0, 5.7, 5.5], "range_without_RPBE": [0.0, 0.0, 0.0]}}}, "in_rev-vdW-DF2": {"apart": {"chd*": "C to 1 Ru (×3); C to 2 Ru; H to 1 Ru", "H*": "H to 3 Ru"}, "along_the_path": {"before": {"eV_against_the_top_on_the_structures_mesh": -0.01, "parting_C10–H11_Å": 1.23, "bonded": "C to 1 Ru (×4); H to 1 Ru; C to 2 Ru"}, "top": {"eV_against_the_top_on_the_structures_mesh": 0.0, "parting_C10–H11_Å": 1.36, "bonded": "C to 1 Ru (×5); H to 1 Ru"}, "after": {"eV_against_the_top_on_the_structures_mesh": -0.52, "parting_C10–H11_Å": 2.29, "bonded": "C to 1 Ru (×5); H to 3 Ru"}}, "at_the_top": {"bonds_to_the_slab_Å": {"C1–Ru(s)": [2.13], "C3–Ru(s)": [2.45], "C5–Ru(s)": [2.17], "C10–Ru(s)": [2.3], "H11–Ru(s)": [1.73], "C13–Ru(s)": [2.33]}, "own_bonds_Å": {"C1–C3": 1.45, "C3–C5": 1.44, "C5–C7": 1.52, "C7–C10": 1.52, "C10–H11": 1.36, "C1–C13": 1.46, "C10–C13": 1.47}, "bader_charge_e": -0.47, "bader_charges_e": {"C1": -0.12, "C3": -0.14, "C5": -0.11, "C7": 0.06, "C10": -0.08, "C13": -0.13}, "work_function_eV": {"the_layer_alone": 3.92, "with_it": 3.54}, "wavenumbers_cm-1": "418i 98 113 119 227 268 302 421 511 517 538 612 641 726 764 810 821 868 897 909 946 985 1042 1083 1106 1130 1172 1230 1265 1312 1333 1351 1366 1413 1709 2845 2873 2910 2944 2976 2989 3036", "to_the_nearest_spectators_Å": ["H14–H(l) 2.50", "H2–H(l) 2.52"], "structure_Å": "C1 0.00 0.00 2.05; H2 -0.06 0.98 2.53; C3 1.28 -0.67 1.98; H4 2.18 -0.05 2.17; C5 1.37 -2.10 2.17; H6 2.35 -2.45 2.52; C7 0.20 -2.75 2.88; H8 0.26 -3.85 2.79; H9 0.24 -2.51 3.96; C10 -1.14 -2.26 2.34; H11 -1.39 -3.20 1.40; H12 -2.00 -2.59 2.94; C13 -1.20 -0.83 2.01; H14 -2.13 -0.30 2.28; Ru(s) 0.03 0.28 -0.07; Ru(s) 1.41 -2.12 0.00; Ru(s) -1.37 -2.09 0.06; H(l) -4.61 -0.06 2.54; H(l) -1.29 3.16 2.30"}}, "notes": ["Some of the clean face's values are from a cell of another width.", "Where a top lies below the reactants or the products, the barrier is only the rise to the higher of those."], "doubts": ["The barrier to getting through the layer from the gas has no estimate here, and may be what limits this step."], "run_times": ["a search for a fragment's layers with the learned potential PET-MAD (208 atoms): 3,954 s on 16 vCPUs (AMD EPYC).", "anneals by molecular dynamics, and relaxations with a learned potential, and not DFT (136 atoms): 114 s on one shared H100.", "relaxations with a learned potential, and not DFT (136 atoms): 2 s on one shared H100.", "rev-vdW-DF2 relaxation of a slab in our DFT code, 4 runs (136 atoms): 252 to 344 s each on 16 vCPUs (AMD EPYC).", "rev-vdW-DF2 single point on a slab in our DFT code, with a search for lower electronic states, 3 runs (136 to 150 atoms): 80 to 978 s each on 16 vCPUs (AMD EPYC).", "a search for a fragment's poses with the learned potential PET-MAD (114 atoms): 1,292 s on 16 vCPUs (Intel Xeon).", "a search for a step's saddles with the learned potential PET-MAD, 2 runs (114 to 150 atoms): 1,261 to 1,276 s each on 16 vCPUs (AMD EPYC, Intel Xeon).", "a search for a fragment's poses among spectators with the learned potential PET-MAD (150 atoms): 1,730 s on 16 vCPUs (Intel Xeon).", "rev-vdW-DF2 search for a saddle and its ends in our DFT code, with the learned potential PET-MAD choosing the steps (150 atoms): 1,996 s on 16 vCPUs (Intel Xeon).", "r²SCAN+rVV10 single point on a slab in our DFT code, with a search for lower electronic states, 2 runs (136 to 150 atoms): 437 to 532 s each on 16 vCPUs (AMD EPYC, Intel Xeon).", "optB88-vdW single point on a slab in our DFT code, with a search for lower electronic states, 2 runs (136 to 150 atoms): 120 to 335 s each on 16 vCPUs (AMD EPYC, Intel Xeon).", "RPBE single point on a slab in our DFT code, with a search for lower electronic states, 2 runs (136 to 150 atoms): 104 to 109 s each on 16 vCPUs (AMD EPYC, Intel Xeon).", "rev-vdW-DF2 force constants of an adsorbate by finite differences in our DFT code, 3 runs (150 atoms): 846 to 2,074 s each on 16 vCPUs (AMD EPYC, Intel Xeon)."]}